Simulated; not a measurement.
{"formula": "SrCuSF", "space_group": "P4/nmm", "property": "elastic stiffness", "method": {"name": "r²SCAN, from the stresses under strains of about 1% with the atoms relaxed, at 0 K", "program": "dft", "known_error": "In our tests of r²SCAN on semiconductors and insulators without moments, the bulk modulus was typically 6% from the measured one (167 crystals), and the shear modulus 4%, mostly too high (57)."}, "notes": ["The constants are the independent ones, in Voigt's notation, with x along a and y in the plane of a and b.", "The first three moduli are a polycrystal's, as Hill's means of Reuss's and Voigt's bounds, and they give the sound speeds and the Debye temperature. The hydrostatic bulk modulus is a single crystal's, in the limit of zero pressure. The minimum conductivity is Cahill's estimate of what vibrations alone would carry in the same solid fully disordered, at high temperature, and isn't the crystal's.", "An elastically stable crystal can still have unstable vibrations.", "The remaining notes are on the crystal's structure and ground state.", "r²SCAN puts Cu's and Ag's filled d levels too high, so such a compound's gap is typically 0.6 to 1.1 eV too narrow, and can close."], "structure": {"origin_choice": 2, "cell": {"a": 3.935, "c": 8.663}, "sites": [["Sr", "2c", 0.25, 0.25, 0.3308], ["Cu", "2a", 0.75, 0.25, 0], ["S", "2c", 0.25, 0.25, 0.8396], ["F", "2b", 0.75, 0.25, 0.5]], "relaxed_in": "r²SCAN", "starting_structure": "a calculated one from the Materials Project"}, "values": {"bulk_modulus_GPa": 74.3, "shear_modulus_GPa": 37.0, "young_modulus_GPa": 95.3, "poisson_ratio": 0.29, "elastically_stable": true, "elastic_constants_GPa": {"C11": 142, "C12": 34.2, "C13": 53.7, "C33": 104, "C44": 42.4, "C66": 25.6}, "density_g_per_cm3": 5.01, "hydrostatic_bulk_modulus_GPa": 74.1, "bulk_modulus_bounds_GPa": [74.1, 74.6], "shear_modulus_bounds_GPa": [35.6, 38.5], "universal_anisotropy_index": 0.41, "bulk_over_shear_modulus": 2.01, "young_moduli_along_x_y_z_GPa": [114, 114, 71.1], "linear_compressibilities_along_x_y_z_per_TPa": [4.0, 4.0, 5.49], "longitudinal_sound_speed_km_per_s": 4.97, "transverse_sound_speed_km_per_s": 2.72, "mean_sound_speed_km_per_s": 3.03, "debye_temperature_K": 353, "minimum_lattice_thermal_conductivity_W_per_m_K": 0.88}, "ground_state": {"method": "r²SCAN", "program": "dft", "energy_above_hull_meV_per_atom": 0, "magnetic_order": "none"}, "run_times": {"this_property": ["r²SCAN relaxation in a fixed cell for the elastic constants, 5 runs (8 atoms, 128 k-points): from 10 s (1 step) to 75 s (6 steps) on 4 vCPUs (AMD EPYC), summing to 3.1 min."]}}